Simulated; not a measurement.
{"material": "amorphous Al₀.₉Er₀.₁O₁.₅ on InAlAs₂", "family": "amorphous insulators on silicon, germanium and other cubic channels", "design": {"channel": "InAlAs2", "host": "Al", "guest": "Er", "share": 0.1, "nitrogen": 0}, "what": "one periodic stack of amorphous Al₀.₉Er₀.₁O₁.₅ and InAlAs₂(001), with two interfaces", "formula": "Al83Er7In24As40O111", "method": "A stack is periodic, with two abrupt interfaces on InAlAs₂(001), and has no native oxide, interlayer, hydrogen or fixed charge. Both of the channel's faces end in Al and In. The insulator has just enough extra anions to take the electrons of the faces' cut bonds. The channel is an unstrained, ordered cell of eight atoms, and not a random alloy. The insulator was melted and quenched between the faces by the learned potential PET-MAD, with every mass set to 25 u, under restraints that keep the channel whole, its back bonds free of anions, the anions apart and the film unpolarised. Then r²SCAN relaxed it for up to about eight steps at one k-point, with the channel's inner planes held, and lined up the two sides by the potentials at their atoms. The insulator's edges are medians over 6 cells of the glass alone, which PET-MAD quenched and r²SCAN relaxed. They are from PBE0 with 1/ε∞ of exact exchange, in one snapshot of PET-MAD's zero-point and 300 K vibrations. The channel's edges are HSE06's at r²SCAN's lattice, with the valence edge raised as spin–orbit coupling raises r²SCAN's. The code is our DFT code, but for the channel's lattice and spin–orbit shift and the glass's ε∞, which are VASP's.", "check_against_measurements": {"summary": "This method failed its check, against internal photoemission from one group on 12 channels and photoemission from seven groups on silicon. Between channels, a change in the insulator's conduction edge over the channel's valence edge was 0.68 eV off (root mean square), where 0.5 was allowed and predicting no change gives 0.70. A change of insulator was 0.69 eV off for electrons, against 0.64, and 0.87 for holes, against 0.92. Without silica, both were about twice as far off as predicting no change. Against internal photoemission, the conduction edges of insulators other than silica lay 0.5 eV too low on silicon, on average, and 0.5 eV too high on germanium. Barriers for holes were 0.7 eV too high on average, and Al₂O₃'s and HfO₂'s on silicon 0.9 to 2.3 eV too high. Nine of the alloy channels weren't compared, SiGe among them. The channel's gap, which the barrier for electrons subtracts, is unchecked, as are the density, the permittivity and the bonds.", "properties": {}}, "known_limit": "Where our DFT code holds a lanthanide's 4f shell in the core, it uses pslibrary's PAW files with an added f projector. That projector was set by agreement with VASP, so a repeat in VASP isn't wholly independent.", "caveats": ["The potential feels no long-range field, and it sets where the ions near the interface end up, and so the interface's dipole. Melting eight pairs again in r²SCAN moved their mean barriers by up to 0.7 eV, and the standard errors leave that out.", "A stack has a gap if r²SCAN gives it over 0.3 eV at its one k-point. The others are averaged in, and the mean is unsound if they are the majority.", "The learned potential treated Er as Y. DFT has Er with its 4f shell in the core, so the edges leave out any 4f levels.", "By our own rule, a cell is partly crystallised if its cations' strongest Bragg peak is over half a perfect crystal's. Glassy ones have 0.15 to 0.4 of it, and some lie between.", "The hybrid's gaps of these glasses can miss those of real films by about 2 eV either way. Silica's is 9.9 eV against a measured 8.9 (Afanas'ev and Stesmans, 2000)."], "against_photoemission": "This very pair wasn't compared. In the check's Al₂O₃ on InAlAs₂, the insulator's conduction edge over the channel's valence edge is 0.50 eV below one group's measured value, and the barrier for holes is 1.56 eV above what follows from that group's gap of the insulator. This design may miss by another amount.", "this_stack": {"electron_barrier_ev": 2.081, "hole_barrier_ev": 3.708, "r2scan_gap_at_one_k_point_ev": 1.908}, "mean_of_all_stacks": {"electron_barrier_ev": 2.057, "hole_barrier_ev": 3.732, "percent_with_a_gap": 100.0}, "partly_crystallised": false, "strongest_bragg_peak_of_the_cations": 0.208, "mean_atom_of_the_channel_faces": {"bonds_to_insulator_anions": 2.125, "bonds_to_insulator_cations": 0.438, "bonds_along_the_face": 0.0, "share_with_under_four_bonds": 0.0}, "largest_force_left_ev_angstrom": 0.04, "quench_ps": 13.8, "structure_from_learned_potential": {"lattice_angstrom": [[11.771, 0.0, 0.0], [0.0, 11.771, 0.0], [0.0, 0.0, 33.005]], "sites_fractional": [["Al", 0.9918, 0.9899, 0.4481], ["In", 0.3062, 0.2802, 0.4479], ["Al", 0.0365, 0.523, 0.4544], ["In", 0.2455, 0.736, 0.456], ["Al", 0.5242, 0.0142, 0.4312], ["In", 0.7305, 0.2392, 0.4413], ["Al", 0.505, 0.5078, 0.445], ["In", 0.779, 0.7787, 0.4272], ["As", 0.1281, 0.381, 0.4075], ["As", 0.386, 0.1329, 0.3961], ["As", 0.1212, 0.8696, 0.4059], ["As", 0.3883, 0.637, 0.4041], ["As", 0.6122, 0.3828, 0.3986], ["As", 0.893, 0.1308, 0.4027], ["As", 0.6217, 0.8797, 0.3894], ["As", 0.906, 0.6187, 0.4017], ["Al", 0.0074, 0.2585, 0.3593], ["In", 0.2457, 0.9982, 0.3577], ["Al", 0.0093, 0.7518, 0.3571], ["In", 0.2528, 0.5048, 0.3584], ["Al", 0.5026, 0.2563, 0.3544], ["In", 0.7651, 0.0164, 0.3532], ["Al", 0.4972, 0.7484, 0.3543], ["In", 0.7561, 0.5032, 0.3572], ["As", 0.1142, 0.125, 0.3121], ["As", 0.3858, 0.375, 0.3121], ["As", 0.1142, 0.625, 0.3121], ["As", 0.3858, 0.875, 0.3121], ["As", 0.6142, 0.125, 0.3121], ["As", 0.8858, 0.375, 0.3121], ["As", 0.6142, 0.625, 0.3121], ["As", 0.8858, 0.875, 0.3121], ["Al", 0.0, 0.0, 0.2675], ["In", 0.25, 0.25, 0.2675], ["Al", 0.0, 0.5, 0.2675], ["In", 0.25, 0.75, 0.2675], ["Al", 0.5, 0.0, 0.2675], ["In", 0.75, 0.25, 0.2675], ["Al", 0.5, 0.5, 0.2675], ["In", 0.75, 0.75, 0.2675], ["As", 0.1142, 0.375, 0.2229], ["As", 0.3858, 0.125, 0.2229], ["As", 0.1142, 0.875, 0.2229], ["As", 0.3858, 0.625, 0.2229], ["As", 0.6142, 0.375, 0.2229], ["As", 0.8858, 0.125, 0.2229], ["As", 0.6142, 0.875, 0.2229], ["As", 0.8858, 0.625, 0.2229], ["Al", 0.0, 0.25, 0.1783], ["In", 0.25, 0.0, 0.1783], ["Al", 0.0, 0.75, 0.1783], ["In", 0.25, 0.5, 0.1783], ["Al", 0.5, 0.25, 0.1783], ["In", 0.75, 0.0, 0.1783], ["Al", 0.5, 0.75, 0.1783], ["In", 0.75, 0.5, 0.1783], ["As", 0.1142, 0.125, 0.1337], ["As", 0.3858, 0.375, 0.1337], ["As", 0.1142, 0.625, 0.1337], ["As", 0.3858, 0.875, 0.1337], ["As", 0.6142, 0.125, 0.1337], ["As", 0.8858, 0.375, 0.1337], ["As", 0.6142, 0.625, 0.1337], ["As", 0.8858, 0.875, 0.1337], ["Al", 0.0034, 0.9964, 0.0901], ["In", 0.2485, 0.2539, 0.0883], ["Al", 0.0098, 0.4968, 0.0889], ["In", 0.2581, 0.7418, 0.0875], ["Al", 0.5042, 0.9981, 0.0887], ["In", 0.7497, 0.2453, 0.0876], ["Al", 0.5068, 0.4927, 0.0895], ["In", 0.7522, 0.7483, 0.0859], ["As", 0.134, 0.3917, 0.041], ["As", 0.3906, 0.1271, 0.0471], ["As", 0.117, 0.8686, 0.0455], ["As", 0.4102, 0.6221, 0.0431], ["As", 0.6058, 0.3637, 0.0415], ["As", 0.8986, 0.1265, 0.0462], ["As", 0.614, 0.8825, 0.038], ["As", 0.9026, 0.6222, 0.0444], ["Al", 0.0096, 0.2641, 0.0017], ["In", 0.2393, 0.0152, 0.0079], ["Al", 0.002, 0.7617, 0.9964], ["In", 0.3073, 0.4843, 0.9946], ["Al", 0.4784, 0.2445, 0.993], ["In", 0.7864, 0.9867, 0.0005], ["Al", 0.5421, 0.7146, 0.9938], ["In", 0.7688, 0.4782, 0.009], ["Al", 0.744, 0.681, 0.7357], ["O", 0.4126, 0.3067, 0.863], ["O", 0.4393, 0.078, 0.8902], ["O", 0.2433, 0.3328, 0.6255], ["Al", 0.3092, 0.6795, 0.8277], ["O", 0.8212, 0.3322, 0.8295], ["O", 0.7895, 0.3573, 0.4791], ["O", 0.5824, 0.4111, 0.5511], ["O", 0.0881, 0.7991, 0.742], ["O", 0.1512, 0.3938, 0.8621], ["O", 0.8718, 0.8299, 0.984], ["O", 0.3753, 0.5576, 0.5509], ["Al", 0.9403, 0.8336, 0.7327], ["O", 0.7383, 0.6089, 0.5557], ["O", 0.7332, 0.746, 0.4869], ["O", 0.2574, 0.6563, 0.7058], ["O", 0.1216, 0.6257, 0.4803], ["Al", 0.6419, 0.6721, 0.5188], ["Al", 0.3101, 0.6885, 0.5616], ["O", 0.3713, 0.3453, 0.5533], ["O", 0.3469, 0.7775, 0.6072], ["Al", 0.9896, 0.0518, 0.7809], ["Al", 0.2954, 0.687, 0.6509], ["Al", 0.119, 0.0878, 0.6013], ["O", 0.7277, 0.7358, 0.8572], ["O", 0.8617, 0.6642, 0.9244], ["O", 0.4487, 0.4245, 0.6171], ["Al", 0.0047, 0.4413, 0.6892], ["Al", 0.5472, 0.0804, 0.6276], ["O", 0.0197, 0.249, 0.608], ["Al", 0.8832, 0.8198, 0.6549], ["O", 0.1445, 0.1136, 0.6557], ["Al", 0.2902, 0.0723, 0.6734], ["Al", 0.3698, 0.5595, 0.7127], ["Al", 0.8787, 0.9722, 0.5895], ["O", 0.642, 0.1935, 0.8811], ["Al", 0.0998, 0.9636, 0.8688], ["O", 0.3283, 0.9948, 0.9533], ["O", 0.5124, 0.1103, 0.8131], ["Al", 0.5173, 0.6796, 0.7802], ["O", 0.1399, 0.7209, 0.6403], ["O", 0.1118, 0.1293, 0.9909], ["Al", 0.9002, 0.228, 0.5774], ["O", 0.2716, 0.576, 0.617], ["Al", 0.1172, 0.5864, 0.6096], ["Er", 0.5111, 0.9493, 0.9415], ["Al", 0.7094, 0.4666, 0.5732], ["Al", 0.4984, 0.3215, 0.5834], ["O", 0.32, 0.418, 0.7054], ["O", 0.8792, 0.3497, 0.9874], ["O", 0.5574, 0.9005, 0.8772], ["O", 0.1992, 0.2585, 0.497], ["O", 0.965, 0.2444, 0.5277], ["Al", 0.6806, 0.189, 0.9322], ["O", 0.2188, 0.1863, 0.9116], ["O", 0.7087, 0.5715, 0.7022], ["O", 0.7793, 0.0752, 0.9429], ["O", 0.6514, 0.1428, 0.6631], ["Al", 0.2322, 0.3201, 0.6779], ["O", 0.03, 0.2756, 0.9476], ["Al", 0.5782, 0.2233, 0.7862], ["O", 0.336, 0.7602, 0.5121], ["Al", 0.3018, 0.0658, 0.9077], ["O", 0.0341, 0.8302, 0.8722], ["O", 0.4675, 0.2977, 0.7621], ["Al", 0.3483, 0.9309, 0.6009], ["Al", 0.7718, 0.7396, 0.9582], ["O", 0.5961, 0.9491, 0.6117], ["O", 0.6032, 0.1196, 0.4564], ["O", 0.4436, 0.6055, 0.6693], ["O", 0.8293, 0.7745, 0.7052], ["O", 0.5282, 0.614, 0.899], ["O", 0.3162, 0.5485, 0.9348], ["O", 0.9392, 0.1902, 0.7841], ["O", 0.603, 0.3269, 0.8251], ["O", 0.687, 0.8479, 0.9374], ["O", 0.0002, 0.0444, 0.5733], ["O", 0.5651, 0.5865, 0.8181], ["O", 0.8258, 0.6866, 0.6318], ["Al", 0.1128, 0.8168, 0.6005], ["Al", 0.3997, 0.6676, 0.9155], ["O", 0.8209, 0.9426, 0.8714], ["O", 0.8673, 0.4402, 0.667], ["Al", 0.3106, 0.4509, 0.5904], ["O", 0.565, 0.1537, 0.9638], ["O", 0.2601, 0.9468, 0.698], ["O", 0.9955, 0.8893, 0.6843], ["O", 0.9611, 0.8282, 0.6024], ["O", 0.305, 0.5299, 0.8381], ["Al", 0.5045, 0.1873, 0.8607], ["O", 0.8827, 0.1713, 0.6808], ["O", 0.9751, 0.6297, 0.8622], ["Al", 0.4606, 0.4667, 0.5218], ["O", 0.4059, 0.7685, 0.7999], ["O", 0.0689, 0.0562, 0.4838], ["Al", 0.7806, 0.5603, 0.6568], ["Al", 0.0308, 0.162, 0.6917], ["O", 0.1801, 0.6408, 0.795], ["Al", 0.8428, 0.8277, 0.5091], ["O", 0.5519, 0.3761, 0.6879], ["Al", 0.1497, 0.5099, 0.828], ["O", 0.0796, 0.476, 0.645], ["Er", 0.4553, 0.4368, 0.8122], ["O", 0.0315, 0.0315, 0.9125], ["O", 0.5655, 0.7925, 0.5387], ["Al", 0.1442, 0.6597, 0.742], ["Er", 0.8919, 0.7886, 0.8285], ["O", 0.0728, 0.7234, 0.9531], ["O", 0.2491, 0.9742, 0.8698], ["O", 0.8244, 0.3684, 0.5656], ["O", 0.0252, 0.4605, 0.8037], ["Al", 0.6369, 0.9174, 0.5634], ["O", 0.3808, 0.3329, 0.9687], ["O", 0.4368, 0.5656, 0.7581], ["O", 0.0867, 0.3067, 0.6966], ["Al", 0.3037, 0.2223, 0.534], ["Al", 0.5273, 0.0846, 0.5039], ["O", 0.7906, 0.8824, 0.5564], ["O", 0.8207, 0.9499, 0.64], ["O", 0.9843, 0.5899, 0.5816], ["Er", 0.7353, 0.3172, 0.6962], ["Al", 0.8753, 0.6931, 0.5794], ["O", 0.935, 0.4238, 0.898], ["O", 0.4133, 0.417, 0.4727], ["O", 0.3301, 0.7435, 0.8751], ["O", 0.6717, 0.4935, 0.6258], ["O", 0.1566, 0.4614, 0.5705], ["Al", 0.0906, 0.165, 0.5169], ["Er", 0.2925, 0.3731, 0.9038], ["Al", 0.0451, 0.6168, 0.5305], ["O", 0.3338, 0.209, 0.6924], ["O", 0.8631, 0.652, 0.7723], ["Al", 0.0969, 0.1482, 0.9386], ["O", 0.4699, 0.9527, 0.4756], ["O", 0.7304, 0.502, 0.8715], ["O", 0.4033, 0.9599, 0.5539], ["O", 0.156, 0.7061, 0.5617], ["O", 0.9769, 0.4907, 0.5026], ["O", 0.6748, 0.6495, 0.9835], ["O", 0.6344, 0.0302, 0.5313], ["Al", 0.1227, 0.9246, 0.7105], ["Al", 0.4423, 0.8638, 0.5173], ["Al", 0.0075, 0.7172, 0.9067], ["O", 0.9362, 0.7279, 0.5285], ["Al", 0.5343, 0.4925, 0.6527], ["O", 0.5555, 0.5707, 0.4922], ["Er", 0.9975, 0.2975, 0.8472], ["O", 0.5259, 0.1869, 0.593], ["Al", 0.6983, 0.8623, 0.8843], ["Al", 0.8902, 0.3207, 0.9323], ["O", 0.9118, 0.9174, 0.7752], ["Al", 0.8667, 0.5481, 0.8872], ["Al", 0.786, 0.0924, 0.6496], ["O", 0.7375, 0.3272, 0.9248], ["Al", 0.7103, 0.3404, 0.8661], ["O", 0.0587, 0.038, 0.8264], ["Er", 0.4184, 0.9306, 0.8392], ["Al", 0.8903, 0.3724, 0.515], ["O", 0.4532, 0.7664, 0.9551], ["O", 0.7025, 0.2316, 0.756], ["O", 0.0634, 0.0574, 0.7316], ["O", 0.8983, 0.1996, 0.8917], ["Al", 0.6331, 0.6145, 0.8637], ["O", 0.8828, 0.899, 0.4648], ["O", 0.3949, 0.0356, 0.6373], ["O", 0.0389, 0.5508, 0.7268], ["O", 0.1934, 0.1532, 0.5607], ["Al", 0.1057, 0.3669, 0.6076], ["Al", 0.9358, 0.5175, 0.767], ["O", 0.8113, 0.1223, 0.5969], ["Al", 0.8793, 0.0549, 0.9015], ["O", 0.8636, 0.3968, 0.746], ["Al", 0.827, 0.284, 0.7803], ["Al", 0.433, 0.3144, 0.7122], ["O", 0.192, 0.9454, 0.6025], ["O", 0.6301, 0.745, 0.7579], ["O", 0.4127, 0.1754, 0.5037]]}, "structure_after_r2scan": {"lattice_angstrom": [[11.771, 0.0, 0.0], [0.0, 11.771, 0.0], [0.0, 0.0, 33.005]], "sites_fractional": [["Al", 0.9808, 0.9885, 0.4502], ["In", 0.2985, 0.2756, 0.4514], ["Al", 0.0264, 0.5205, 0.456], ["In", 0.2331, 0.7335, 0.4566], ["Al", 0.515, 0.0118, 0.4324], ["In", 0.7219, 0.2384, 0.4424], ["Al", 0.4943, 0.5067, 0.4483], ["In", 0.772, 0.7729, 0.4298], ["As", 0.1234, 0.3781, 0.4095], ["As", 0.3789, 0.1328, 0.3972], ["As", 0.1129, 0.8699, 0.4071], ["As", 0.3825, 0.6372, 0.4057], ["As", 0.6038, 0.3832, 0.4005], ["As", 0.8866, 0.1311, 0.4043], ["As", 0.6174, 0.8769, 0.3918], ["As", 0.9004, 0.6167, 0.4026], ["Al", 0.0049, 0.2561, 0.3599], ["In", 0.2425, 0.9951, 0.358], ["Al", 0.0053, 0.7496, 0.3575], ["In", 0.2495, 0.5014, 0.3593], ["Al", 0.4992, 0.2537, 0.3551], ["In", 0.7612, 0.0126, 0.3544], ["Al", 0.4951, 0.7467, 0.355], ["In", 0.7512, 0.4993, 0.3577], ["As", 0.1142, 0.125, 0.3121], ["As", 0.3858, 0.375, 0.3121], ["As", 0.1142, 0.625, 0.3121], ["As", 0.3858, 0.875, 0.3121], ["As", 0.6142, 0.125, 0.3121], ["As", 0.8858, 0.375, 0.3121], ["As", 0.6142, 0.625, 0.3121], ["As", 0.8858, 0.875, 0.3121], ["Al", 0.0, 0.0, 0.2675], ["In", 0.25, 0.25, 0.2675], ["Al", 0.0, 0.5, 0.2675], ["In", 0.25, 0.75, 0.2675], ["Al", 0.5, 0.0, 0.2675], ["In", 0.75, 0.25, 0.2675], ["Al", 0.5, 0.5, 0.2675], ["In", 0.75, 0.75, 0.2675], ["As", 0.1142, 0.375, 0.2229], ["As", 0.3858, 0.125, 0.2229], ["As", 0.1142, 0.875, 0.2229], ["As", 0.3858, 0.625, 0.2229], ["As", 0.6142, 0.375, 0.2229], ["As", 0.8858, 0.125, 0.2229], ["As", 0.6142, 0.875, 0.2229], ["As", 0.8858, 0.625, 0.2229], ["Al", 0.0, 0.25, 0.1783], ["In", 0.25, 0.0, 0.1783], ["Al", 0.0, 0.75, 0.1783], ["In", 0.25, 0.5, 0.1783], ["Al", 0.5, 0.25, 0.1783], ["In", 0.75, 0.0, 0.1783], ["Al", 0.5, 0.75, 0.1783], ["In", 0.75, 0.5, 0.1783], ["As", 0.1142, 0.125, 0.1337], ["As", 0.3858, 0.375, 0.1337], ["As", 0.1142, 0.625, 0.1337], ["As", 0.3858, 0.875, 0.1337], ["As", 0.6142, 0.125, 0.1337], ["As", 0.8858, 0.375, 0.1337], ["As", 0.6142, 0.625, 0.1337], ["As", 0.8858, 0.875, 0.1337], ["Al", 0.9991, 0.9981, 0.0897], ["In", 0.2476, 0.2535, 0.0895], ["Al", 0.0068, 0.498, 0.0891], ["In", 0.2542, 0.7451, 0.087], ["Al", 0.4993, 0.999, 0.0883], ["In", 0.7478, 0.2458, 0.0878], ["Al", 0.5047, 0.4932, 0.0891], ["In", 0.7497, 0.7492, 0.0862], ["As", 0.1294, 0.3881, 0.043], ["As", 0.3755, 0.1191, 0.0465], ["As", 0.1053, 0.8649, 0.0446], ["As", 0.4, 0.6182, 0.0439], ["As", 0.5979, 0.3582, 0.0415], ["As", 0.8926, 0.1271, 0.046], ["As", 0.606, 0.8771, 0.0395], ["As", 0.8961, 0.6206, 0.0442], ["Al", 0.0106, 0.2661, 0.0006], ["In", 0.2135, 0.0194, 0.0055], ["Al", 0.9885, 0.7599, 0.9946], ["In", 0.2961, 0.4752, 0.9963], ["Al", 0.4644, 0.236, 0.9939], ["In", 0.7749, 0.984, 0.0025], ["Al", 0.5286, 0.7103, 0.9946], ["In", 0.761, 0.4748, 0.0101], ["Al", 0.718, 0.6783, 0.7375], ["O", 0.3889, 0.3018, 0.8672], ["O", 0.4159, 0.0681, 0.8919], ["O", 0.2258, 0.326, 0.6292], ["Al", 0.286, 0.6705, 0.8311], ["O", 0.8003, 0.2995, 0.8363], ["O", 0.7713, 0.3518, 0.4838], ["O", 0.5658, 0.4086, 0.5544], ["O", 0.0664, 0.7912, 0.7458], ["O", 0.135, 0.3756, 0.8595], ["O", 0.8565, 0.8268, 0.9837], ["O", 0.3591, 0.5565, 0.5551], ["Al", 0.9183, 0.8257, 0.736], ["O", 0.7218, 0.6084, 0.5591], ["O", 0.7198, 0.745, 0.4895], ["O", 0.235, 0.6482, 0.7087], ["O", 0.1089, 0.6245, 0.4824], ["Al", 0.6271, 0.6736, 0.5216], ["Al", 0.2951, 0.6896, 0.562], ["O", 0.3553, 0.3433, 0.5569], ["O", 0.3297, 0.7702, 0.6099], ["Al", 0.9666, 0.0478, 0.7833], ["Al", 0.277, 0.68, 0.6538], ["Al", 0.1021, 0.0831, 0.6043], ["O", 0.7036, 0.7279, 0.8593], ["O", 0.8424, 0.6552, 0.9257], ["O", 0.4332, 0.422, 0.6214], ["Al", 0.9872, 0.435, 0.6907], ["Al", 0.5277, 0.0757, 0.6312], ["O", 0.0027, 0.2435, 0.6112], ["Al", 0.8639, 0.814, 0.6578], ["O", 0.1256, 0.1074, 0.6593], ["Al", 0.2713, 0.0641, 0.677], ["Al", 0.3484, 0.5526, 0.7161], ["Al", 0.8616, 0.9685, 0.5925], ["O", 0.6163, 0.191, 0.8857], ["Al", 0.0805, 0.9542, 0.8681], ["O", 0.3057, 0.9854, 0.9528], ["O", 0.4892, 0.1033, 0.817], ["Al", 0.4925, 0.6707, 0.7843], ["O", 0.1218, 0.715, 0.6425], ["O", 0.0823, 0.1278, 0.9859], ["Al", 0.8832, 0.2263, 0.5802], ["O", 0.2516, 0.5647, 0.6231], ["Al", 0.1014, 0.5793, 0.6117], ["Er", 0.4858, 0.9396, 0.9413], ["Al", 0.6929, 0.4645, 0.5758], ["Al", 0.482, 0.32, 0.5872], ["O", 0.3005, 0.4101, 0.7088], ["O", 0.8756, 0.3447, 0.9883], ["O", 0.5347, 0.8933, 0.8782], ["O", 0.1863, 0.2548, 0.4997], ["O", 0.9511, 0.243, 0.5311], ["Al", 0.6693, 0.1805, 0.9351], ["O", 0.1939, 0.1743, 0.9082], ["O", 0.68, 0.5725, 0.703], ["O", 0.7693, 0.068, 0.9436], ["O", 0.6332, 0.138, 0.6667], ["Al", 0.2139, 0.3112, 0.6813], ["O", 0.0438, 0.3012, 0.9482], ["Al", 0.5542, 0.2161, 0.7896], ["O", 0.3223, 0.7589, 0.5132], ["Al", 0.2757, 0.0533, 0.9069], ["O", 0.0126, 0.8217, 0.8684], ["O", 0.4427, 0.2907, 0.7661], ["Al", 0.3297, 0.9239, 0.604], ["Al", 0.7549, 0.7354, 0.9591], ["O", 0.5808, 0.9477, 0.6142], ["O", 0.5928, 0.1189, 0.4576], ["O", 0.4253, 0.6005, 0.6738], ["O", 0.8042, 0.7734, 0.7081], ["O", 0.5118, 0.6065, 0.9051], ["O", 0.2961, 0.5346, 0.9367], ["O", 0.9189, 0.188, 0.7834], ["O", 0.5807, 0.3203, 0.8282], ["O", 0.665, 0.8412, 0.9388], ["O", 0.9842, 0.0372, 0.5771], ["O", 0.5359, 0.578, 0.8232], ["O", 0.8136, 0.6767, 0.6355], ["Al", 0.094, 0.8114, 0.6031], ["Al", 0.3785, 0.6563, 0.9187], ["O", 0.8005, 0.9349, 0.8733], ["O", 0.8448, 0.4316, 0.6739], ["Al", 0.2951, 0.447, 0.5945], ["O", 0.5536, 0.1441, 0.9663], ["O", 0.2405, 0.9417, 0.7033], ["O", 0.9762, 0.8798, 0.6877], ["O", 0.9417, 0.8216, 0.6052], ["O", 0.2832, 0.5197, 0.8395], ["Al", 0.4797, 0.1821, 0.8647], ["O", 0.8626, 0.1658, 0.6846], ["O", 0.943, 0.6274, 0.8609], ["Al", 0.4447, 0.4663, 0.5251], ["O", 0.3829, 0.7622, 0.8041], ["O", 0.0539, 0.0529, 0.4875], ["Al", 0.7617, 0.5524, 0.6603], ["Al", 0.011, 0.1562, 0.6952], ["O", 0.1578, 0.6293, 0.797], ["Al", 0.8292, 0.8275, 0.5117], ["O", 0.5354, 0.3699, 0.6925], ["Al", 0.1318, 0.4949, 0.8271], ["O", 0.0559, 0.4693, 0.6462], ["Er", 0.4316, 0.4274, 0.8159], ["O", 0.0197, 0.0076, 0.9147], ["O", 0.5507, 0.7955, 0.5406], ["Al", 0.1212, 0.6516, 0.7446], ["Er", 0.8646, 0.7798, 0.8293], ["O", 0.054, 0.721, 0.9504], ["O", 0.2307, 0.9631, 0.8668], ["O", 0.81, 0.368, 0.5688], ["O", 0.0013, 0.4495, 0.8052], ["Al", 0.6207, 0.9204, 0.5654], ["O", 0.3637, 0.3217, 0.9702], ["O", 0.413, 0.5567, 0.7621], ["O", 0.0677, 0.3011, 0.7001], ["Al", 0.2892, 0.219, 0.5373], ["Al", 0.515, 0.088, 0.5039], ["O", 0.7736, 0.8862, 0.5579], ["O", 0.804, 0.9456, 0.6428], ["O", 0.9705, 0.5848, 0.5828], ["Er", 0.7144, 0.3058, 0.7009], ["Al", 0.8606, 0.6861, 0.5824], ["O", 0.9203, 0.4186, 0.895], ["O", 0.4021, 0.416, 0.4757], ["O", 0.3051, 0.7273, 0.8792], ["O", 0.6553, 0.4864, 0.6286], ["O", 0.1432, 0.455, 0.5737], ["Al", 0.0768, 0.1637, 0.5194], ["Er", 0.2607, 0.3589, 0.9069], ["Al", 0.0295, 0.6164, 0.5319], ["O", 0.3148, 0.2007, 0.6963], ["O", 0.8403, 0.649, 0.7737], ["Al", 0.0624, 0.1539, 0.9325], ["O", 0.4577, 0.9548, 0.4775], ["O", 0.7078, 0.4916, 0.8733], ["O", 0.3806, 0.9542, 0.5569], ["O", 0.1413, 0.7027, 0.564], ["O", 0.9634, 0.4882, 0.5039], ["O", 0.6619, 0.6451, 0.986], ["O", 0.6136, 0.0366, 0.5353], ["Al", 0.102, 0.9169, 0.714], ["Al", 0.4261, 0.8658, 0.519], ["Al", 0.9855, 0.7123, 0.9048], ["O", 0.92, 0.726, 0.5315], ["Al", 0.5194, 0.4889, 0.6574], ["O", 0.5405, 0.5707, 0.4959], ["Er", 0.9823, 0.2836, 0.8461], ["O", 0.5014, 0.1852, 0.5986], ["Al", 0.6758, 0.8557, 0.8859], ["Al", 0.8915, 0.3236, 0.9338], ["O", 0.892, 0.9118, 0.7785], ["Al", 0.8446, 0.5407, 0.8873], ["Al", 0.7673, 0.0879, 0.6524], ["O", 0.7378, 0.3123, 0.9254], ["Al", 0.6883, 0.3312, 0.8698], ["O", 0.0299, 0.0461, 0.8308], ["Er", 0.4023, 0.9308, 0.8387], ["Al", 0.8764, 0.3708, 0.5178], ["O", 0.4335, 0.7611, 0.9574], ["O", 0.6779, 0.2196, 0.7594], ["O", 0.043, 0.0504, 0.7347], ["O", 0.924, 0.1865, 0.9021], ["Al", 0.6099, 0.6062, 0.8675], ["O", 0.8734, 0.895, 0.467], ["O", 0.3768, 0.0256, 0.6414], ["O", 0.0143, 0.5427, 0.7293], ["O", 0.1776, 0.1497, 0.5639], ["Al", 0.0902, 0.3597, 0.6099], ["Al", 0.9094, 0.5109, 0.7696], ["O", 0.795, 0.1204, 0.6002], ["Al", 0.8708, 0.0388, 0.9043], ["O", 0.8231, 0.3947, 0.7535], ["Al", 0.7996, 0.2741, 0.7847], ["Al", 0.414, 0.3079, 0.7156], ["O", 0.1744, 0.9395, 0.6063], ["O", 0.6061, 0.7367, 0.7628], ["O", 0.3985, 0.1764, 0.5058]]}, "definitions": "The barrier for holes is the channel's valence edge less the insulator's, and that for electrons is the insulator's conduction edge less the channel's. By our own rule, the glass's valence edge passes over one filled level for every 20 anions, which in oxides usually puts it 0.2 to 0.7 eV under the highest, and with nitrogen can put it further. Its conduction edge passes over up to as many empty levels that are spread over fewer than ten atoms.", "run_times": ["r²SCAN and HSE06 on the channel's crystal in our DFT code (8 atoms): 322 s on 16 vCPUs (Intel Xeon).", "melt, quench and vibrations of the glass with PET-MAD, 6 runs (120 atoms): 1,157 to 2,822 s each on 4 vCPUs (AMD EPYC, Intel Xeon).", "r²SCAN relaxation of the glass in our DFT code, 6 runs (120 atoms): 134 to 721 s each on 16 vCPUs (AMD EPYC, Intel Xeon).", "levels of the glass in our DFT code, once with HSE06 and twice with dielectric-dependent PBE0, 6 runs (120 atoms): 161 to 387 s each on 16 vCPUs (AMD EPYC, Intel Xeon).", "melt and quench of the insulator on the channel with PET-MAD, 10 runs (265 atoms): 806 to 1,830 s each on 16 vCPUs (AMD EPYC, Intel Xeon).", "r²SCAN relaxation of the stack in our DFT code, 10 runs (265 atoms): 168 to 644 s each on 16 vCPUs (AMD EPYC, Intel Xeon)."]}